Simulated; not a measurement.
{"formula": "LiInTe2", "space_group": "I-42d", "property": "relaxed structure and ground state", "method": {"name": "SCAN", "program": "VASP 6.6.1", "in_general": "The crystal is relaxed with density functional theory in VASP, a plane-wave PAW code, using SCAN, a meta-GGA functional, with spin. DFT starts from a learned potential's guess (PET-MAD or PET-OMat) where that lies near the starting structure, and from the starting structure too where the guess goes far. A few collinear magnetic orders are tried wherever a moment survives, and the relaxation keeps the starting symmetry unless such an order lowers it. All this is at 0 K, for perfectly ordered crystals, without zero-point energy, spin–orbit coupling, a Hubbard U or long-range dispersion forces. VASP gives the energies, forces and stresses, and our own optimiser moves the atoms and the cell, with the stress corrected for the finite cutoff.", "caveats": ["Spin–orbit coupling, which is left out, may narrow this gap. In our tests on 257 tellurides, pooled over methods from PBE and r²SCAN to hybrids and G₀W₀, it took 0.2 eV off the gap in the median, and up to 0.6."]}, "values": {"volume_Å3_per_atom": 33.19, "density_g_per_cm3": 4.72, "formation_energy_eV_per_atom": -0.715, "band_gap_eV": 1.77, "least_direct_gap_eV": 1.77, "magnetic_order": "none"}, "structure": {"cell": {"a": 6.477, "c": 12.656}, "sites": [["Li", "4a", 0, 0, 0], ["In", "4b", 0, 0, 0.5], ["Te", "8d", 0.2442, 0.25, 0.125]], "relaxed_in": "SCAN", "starting_structure": "a calculated one from the Materials Project", "before_relaxation": {"space_group": "I-42d", "cell": {"a": 6.487, "c": 12.648}, "sites": [["Li", "4a", 0, 0, 0], ["In", "4b", 0, 0, 0.5], ["Te", "8d", 0.2435, 0.25, 0.125]]}}, "notes_on_the_results": {"notes": ["Relaxed LiInTe₂: space group I-42d, 8 atoms in the primitive cell, 33.19 Å³ per atom, 4.72 g/cm³", "Neighbours: Li has 4 Te at 2.76 Å [LiTe₄ tetrahedron]. In has 4 Te at 2.81 Å [InTe₄ tetrahedron]. Te has 2 Li at 2.76 Å and 2 In at 2.81 Å.", "Formation energy: −0.715 eV per atom, from bcc Li (space group Im-3m), tetragonal In (space group I4/mmm) and trigonal Te (space group P3_121).", "Magnetism: no moments survive from a start with parallel spins.", "Band gap (SCAN): 1.77 eV, direct, at Γ. Spin–orbit coupling, which is left out, may narrow this gap. In our tests on 257 tellurides, pooled over methods from PBE and r²SCAN to hybrids and G₀W₀, it took 0.2 eV off the gap in the median, and up to 0.6."]}, "run_times": {"this_calculation": ["VASP, SCAN single point, 2 runs (8 atoms): 2.1 min (16 k-points, spin-polarised, light settings) and 2.4 min (75 k-points) on 4 vCPUs (Intel Xeon).", "The learned potential PET-OMat, finite-difference Hessian to precondition DFT's relaxation, 2 runs (8 atoms): 10 to 16 s each on 4 vCPUs.", "VASP, SCAN relaxation, 2 runs (8 atoms, 3 steps): 3.5 min (16 k-points) and 5.3 min (75 k-points) on 16 vCPUs (AMD EPYC).", "VASP, SCAN single point with band energies (8 atoms, 32 k-points, bands at 42 k-points): 6.2 min on 4 vCPUs (Intel Xeon).", "Together these used 3.1 vCPU-hours."]}}